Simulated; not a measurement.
{"formula": "SrSb2Se4", "space_group": "Cmcm", "property": "Mössbauer parameters", "of": {"nucleus": "121Sb"}, "method": {"name": "r²SCAN+rVV10", "program": "dft", "known_error": "In our tests its isomer shifts missed 16 measured ones by 0.5 mm/s on average, and its quadrupole couplings missed 83 measured ones of various elements, three of them Sb's, by 10% in the median."}, "notes": ["The parameters are for atoms at rest. Velocities are for the γ ray of 37.13 keV. The coupling is eQVzz, for the ground level's tabulated quadrupole moment Q of −543 mb (Stone, IAEA, INDC(NDS)-0833, 2021).", "The isomer shift is against InSb, from the density at the nucleus by a straight line that is fitted to the measured shifts of 16 sites. In our tests that line put InSb itself at +0.47 mm/s, and not at zero. How well it ranks similar crystals hasn't been tested.", "Spin–orbit coupling is left out, which can move the gradients at and beside Sb. In our tests it moved some heavy elements' by next to nothing, and Bi's in Bi₂Se₃ by over half.", "The remaining notes are on the crystal's structure and ground state.", "The ground state's two gaps alone don't show whether spin–orbit coupling has inverted the bands.", "With spin–orbit coupling a gap in r²SCAN+rVV10 is usually too narrow, unless the bands are inverted, so it needn't be nearer the real one than the gap without."], "caution": "The crystal's structure or ground state is in some doubt; see the notes after the results.", "values": {"sites": {"Sb": {"isomer_shift_mm_per_s": -7.61, "quadrupole_coupling_mm_per_s": 1.94, "Vzz_1e21_V_per_m2": -4.44, "asymmetry": 0.14, "Vzz_axis": "towards a neighbouring Se"}}}, "structure": {"cell": {"a": 4.119, "b": 13.467, "c": 14.03}, "sites": [["Sr", "4c", 0, 0.1109, 0.25], ["Sb", "8f", 0, 0.3661, 0.0694], ["Se", "4a", 0, 0, 0], ["Se", "4c", 0, 0.4466, 0.25], ["Se", "8f", 0, 0.2711, 0.6164]], "relaxed_in": "r²SCAN+rVV10", "starting_structure": "a calculated one from the Alexandria database"}, "ground_state": {"method": "r²SCAN+rVV10", "program": "dft", "energy_above_hull_meV_per_atom": 62, "magnetic_order": "none"}, "notes_on_the_results": {"notes": ["By Löwdin's projections, Sb's valence shell holds 1.91 s and 2.39 p electrons, of which the p orbital along the axis of Vzz holds 0.81 electrons, and the two across it 0.79 each on average. These counts move charge from anions to cations, so they compare only between sites with like neighbours, and to about 0.03 electron. In our tests an imbalance of under 0.2 electron followed the gradient poorly. In a few test crystals an s electron was worth about −19 mm/s of shift, and a p electron +1.", "The remaining notes are on the crystal's structure and ground state.", "In r²SCAN+rVV10, a gap as narrow as this crystal's is often half the real one, or less."]}, "run_times": {"this_property": ["r²SCAN+rVV10 single point with electric field gradients (14 atoms, 96 k-points): 30 s on 4 vCPUs (AMD EPYC).", "r²SCAN+rVV10 single point (14 atoms, 96 k-points): 54 s on 4 vCPUs (AMD EPYC).", "Together these used 5.6 vCPU-minutes."]}}